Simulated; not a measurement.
{"formula": "MgPtSn2", "space_group": "P2_1/m", "property": "Bader charges", "method": {"name": "r²SCAN, with Bader's analysis of the density", "program": "our DFT code", "known_error": "In our tests on over 100 crystals, our DFT code's and VASP's mean charges of an element differed by 0.01 e in the median, and by about 0.3 e at most, in perchlorates, where our DFT code's match a calculation with all the electrons."}, "notes": ["A Bader charge is not an oxidation state: in a salt it's usually smaller, and in an alloy it also counts how the atoms share the space.", "Our own script averages the atoms' charges, and gives any maximum of the density on a bond between two like atoms of a non-metal or metalloid to those atoms.", "Electrons between the atoms, as in an electride, count as an atom's unless the density has a maximum there.", "The values leave out spin–orbit coupling.", "The remaining notes are on the crystal's structure and ground state.", "r²SCAN puts grey tin, the reference for Sn, about 0.1 eV per atom too far below white tin, the metal (against the real difference in Mehl et al., arXiv:2010.07168). So a metal's formation energy can be about 0.1 eV too high for each Sn atom, as our fit to measured intermetallics also finds, with a wide scatter. That changes its energy above the hull only where elemental Sn is a competing phase."], "structure": {"cell": {"a": 4.159, "b": 8.26, "c": 5.305, "beta": 110}, "sites": [["Mg", "2e", 0.0669, 0.25, 0.1368], ["Pt", "2e", 0.7726, 0.25, 0.5599], ["Sn", "4f", 0.3474, 0.0472, 0.7191]], "relaxed_in": "r²SCAN", "starting_structure": "a calculated one from the Alexandria database"}, "values": {"mean_charges_e": {"Mg": 1.56, "Pt": -1.83, "Sn": 0.14}, "mean_basin_volumes_Å3": {"Mg": 7.5, "Pt": 29.2, "Sn": 24.5}}, "ground_state": {"method": "r²SCAN", "program": "our DFT code", "energy_above_hull_meV_per_atom": 138, "magnetic_order": "none"}, "run_times": {"this_property": ["Our DFT code, r²SCAN single point with Bader charges (8 atoms, 504 k-points): 16 s on 16 vCPUs (Intel Xeon)."]}}